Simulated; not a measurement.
{"formula": "FeRhPd6", "space_group": "P4/mmm", "property": "magnetic ground state among collinear orders", "method": {"name": "r²SCAN", "program": "dft", "known_error": "On metals of V to Ni other than oxides and halides in our tests, it told rightly whether a magnet has a net moment or is an antiferromagnet in 82 of 96, made strong magnets' net moments 14% too large on average, and gave moments to 13 of 22 that have no magnetic order. Its competing phases and elements may have used any of our builds. Put on one zero, their energies agreed within 0.13 meV per atom in nine of ten, but about one magnetic run in fifty ended in another state."}, "notes": ["The moments are spins alone, and a site's is that within a sphere whose radius is about 0.4 of its atom's shortest bond.", "A label such as Pd1 counts that element's sites, in the structure's order.", "Moments that are too large can reverse the polarisation's sign, as they do in iron.", "r²SCAN puts the magnetic metals Cr, Fe and Co too low in energy beside many of their compounds, so one that has been made can seem unstable, most of all where that element is among its competing phases.", "In our tests r²SCAN made most magnetic metals' net moments too large, a few by over half. A weak moment can be several times too large, and even a large one may not be real."], "caution": "Some of these results are doubtful; see the notes after them.", "structure": {"cell": {"a": 3.878, "c": 7.754}, "sites": [["Fe", "1a", 0, 0, 0], ["Rh", "1b", 0, 0, 0.5], ["Pd", "1c", 0.5, 0.5, 0], ["Pd", "1d", 0.5, 0.5, 0.5], ["Pd", "4i", 0, 0.5, 0.2452]], "relaxed_in": "r²SCAN", "starting_structure": "a calculated one from the Alexandria database"}, "values": {"magnetic_order": "ferromagnetic", "kind_of_order_is_decided_in_this_method": true, "net_moment_μB_per_formula_unit": 6.74, "magnetisation_T": 0.67, "site_moments_μB": {"Fe": 3.56, "Rh": 1.09, "Pd1": 0.37, "Pd2": 0.37, "Pd3": 0.4}, "spin_polarisation_at_fermi_level_percent": -70, "list_of_orders": [{"order": "parallel spins", "energy_meV_per_magnetic_atom": 0}, {"order": "spins opposed in none of the Fe–Fe pairs at 3.88 Å and half at 7.75 Å", "energy_meV_per_magnetic_atom": 24}, {"order": "spins opposed in none of the Fe–Fe pairs at 3.88 Å and all at 7.75 Å", "energy_meV_per_magnetic_atom": 62}, {"order": "parallel spins on Fe with Rh opposed", "energy_meV_per_magnetic_atom": 86}, {"order": "spins opposed in all of the Fe–Fe pairs at 3.88 Å and none at 7.75 Å", "energy_meV_per_magnetic_atom": 113}]}, "ground_state": {"method": "r²SCAN", "program": "dft", "energy_above_hull_meV_per_atom": 68}, "notes_on_the_results": {"notes": ["By their coarse meshes of k-points, the list's energies can be several meV off.", "The polarisation is averaged over about 0.1 eV, and is negative since it favours the minority spin.", "This is the lowest state found from nine collinear starts. The list's distances and energies, per Fe, are from rougher runs with fewer k-points, on the structure relaxed from parallel spins. With the two compared states relaxed and with the full k-points, the best other state of short period (spins opposed in none of the pairs at 3.88 Å and all at 7.75 Å) lies 65 meV per Fe higher. An order that turns over less often, as with two layers up and two down, or unevenly, as with one spin in four, lies closer to parallel spins, at +33 meV per Fe with the full k-points, but isn't counted as the best other state. The list leaves out further states, from +117 up.", "The ground state leaves out spin–orbit coupling, which is strong on Rh, and can change or remove the moments, and with them the order and any gap."]}}